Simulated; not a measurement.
{"formula": "HfCuGa", "space_group": "P6_3/mmc", "property": "electric field gradients and quadrupole couplings", "method": {"name": "r²SCAN", "program": "dft", "known_error": "In our tests on 74 crystals, 83 quadrupole couplings of various elements lay typically 10% from the measured ones, and within 25% four times in five, though small ones can be far off."}, "notes": ["The gradients are for atoms at rest. Vzz is the tensor's principal value of largest size. A coupling is the size of eQVzz/h, for the isotope's tabulated quadrupole moment Q (Stone, IAEA, INDC(NDS)-0833, 2021).", "Spin–orbit coupling is left out, which can move the gradients at and beside Hf. In our tests it moved some heavy elements' by next to nothing, and Bi's in Bi₂Se₃ by over half.", "The remaining notes are on the crystal's structure and ground state.", "A real form can lie above another if it is made at high pressure or temperature. DFT can also misrank two forms, as r²SCAN puts rutile above anatase, and hcp Co above bcc."], "caution": "Some of these results are doubtful; see the notes after them.", "values": {"sites": {"Hf": {"Vzz_1e21_V_per_m2": -25.0, "asymmetry": 0.0, "isotope": "177Hf", "quadrupole_coupling_size_MHz": 2036, "highest_NQR_line_MHz": 436}, "Cu": {"Vzz_1e21_V_per_m2": 2.26, "asymmetry": 0.0, "Vzz_axis": "along c", "isotope": "63Cu", "quadrupole_coupling_size_MHz": 12.0, "highest_NQR_line_MHz": 6.01}, "Ga": {"Vzz_1e21_V_per_m2": 8.67, "asymmetry": 0.0, "isotope": "69Ga", "quadrupole_coupling_size_MHz": 35.9, "highest_NQR_line_MHz": 17.9}}}, "structure": {"cell": {"a": 4.189, "c": 6.306}, "sites": [["Hf", "2a", 0, 0, 0], ["Cu", "2c", "1/3", "2/3", 0.25], ["Ga", "2d", "1/3", "2/3", 0.75]], "relaxed_in": "r²SCAN", "starting_structure": "a calculated one from the Materials Project"}, "ground_state": {"method": "r²SCAN", "program": "dft", "energy_above_hull_meV_per_atom": 44, "magnetic_order": "none"}, "notes_on_the_results": {"notes": ["By Löwdin's projections, Cu's d orbitals hold 9.64 electrons, and dxy + dx²−y² − (dxz + dyz)/2 − dz² is −0.06, with z along the axis of Vzz. These counts move charge from anions to cations, so they compare only between sites with like neighbours, and to about 0.03 electron. A positive imbalance makes Vzz more positive, but uneven p orbitals, which aren't counted, often outweigh it.", "At Hf and Ga, a coarser mesh of k-points may change the gradient by up to a quarter, or by 0.04 × 10²¹ V/m² where it is small.", "The remaining notes are on the crystal's structure and ground state.", "The crystal lies 44 meV per atom above another structure of this formula, one from Alexandria in space group P6_3mc."]}, "run_times": {"this_property": ["r²SCAN single point with electric field gradients, 2 runs (6 atoms): 23 s (2,250 k-points) and 48 s (5,200 k-points) on 4 vCPUs (Intel Xeon).", "r²SCAN single point (6 atoms, 1,152 k-points): 12 s on 4 vCPUs (AMD EPYC).", "Together these used 5.5 vCPU-minutes."]}}